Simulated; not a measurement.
{"material": "P4/nmm BiOCl(001) on Im-3m Fe(100)", "what": "A dielectric film's permittivity, and the inverse capacitance of its ideal interface, calculated in r²SCAN+rVV10", "check_against_measurements": "The interface capacitance from this method failed its check against measurements, so it is only an ideal, abrupt interface's and shouldn't be taken for a real device's. On six measured capacitors it did worse than guessing, being about 60 m²/F too low for two of amorphous Al₂O₃, for which sapphire stood in, and from 7 too low to 9 too high for the others. The permittivities were far better than guessing, but also missed the bars that were set beforehand: the static one through a few crystals with soft modes, and the electronic one narrowly.", "cell": {"method": "Both lattices are from r²SCAN+rVV10 in VASP, and the electrode is strained to fit the film. This is the pair's smallest fit, whose faces needn't be those that would grow. The learned potential PET-MAD, with D3's dispersion, relaxed 32 placings and chose the endings and how the two lie. The potential has no spin, so it held the electrode rigid, with stand-ins for any Fe or Co. r²SCAN+rVV10 in our DFT code then relaxed the stack to 0.01 eV/Å, within any symmetry that it nearly had, and with the electrode's last 3 Å held where that potential left it. In DFT the electrode started as a ferromagnet. It wasn't searched for unstable modes, and nothing tests whether the two would react.", "film": {"bulk_lattice_lengths_A": [3.893, 3.893, 7.352], "atoms": 30, "thickness_between_outer_atoms_A": 34.7, "plane_at_the_interface_before_relaxing": "1 Cl"}, "electrode": {"bulk_lattice_lengths_A": [2.855, 2.855, 2.855], "atoms": 14, "thickness_between_outer_atoms_A": 8.9, "plane_at_the_interface_before_relaxing": "2 Fe", "strain_in_the_plane": "−3.6% and −3.6%"}, "shortest_distance_across": "2.71 Å, from the electrode's Fe to the film's Cl"}, "with_frozen_ions": {"method": "r²SCAN+rVV10, with electrons and then holes drawn in by a charged sheet over the film. The ions are frozen.", "program": "our DFT code", "no_value": "The gate changed the filling of the film's own levels by more than our limit, which is 2% of the added carriers, with both electrons and holes. That says nothing of a real stack's leakage, since this functional's gaps are too narrow and the levels may belong to the film's cut faces."}, "bulk_crystal": {"method": "The dielectric response of the film's bulk crystal in r²SCAN+rVV10, along the film's normal, at 0 K and in a fixed cell", "program": "our DFT code", "known_error": "Against measurements, the electronic value was 5% too high on average (41 crystals). The static one was a median of 5% off (43), but up to 60% too high where a mode is soft, and over three times too high in rutile.", "pressure_at_this_lattice_GPa": -0.1, "static_permittivity": 11.8, "electronic_permittivity": 4.77}, "structure": {"about": "As relaxed above. The first 30 atoms are the film's.", "cell_in_the_plane_A": [[3.893, 0.0], [0.0, 3.893]], "symbols": "Cl Bi O O Bi Cl Cl Bi O O Bi Cl Cl Bi O O Bi Cl Cl Bi O O Bi Cl Cl Bi O O Bi Cl Fe Fe Fe Fe Fe Fe Fe Fe Fe Fe Fe Fe Fe Fe", "positions_A": "1.94 0.00 52.01; 3.89 1.95 50.65; 3.89 0.00 49.40; 1.94 1.95 49.40; 1.94 0.00 48.15; 0.00 1.95 46.81; 1.94 0.00 44.61; 0.00 1.95 43.29; 0.00 0.00 42.03; 1.94 1.95 42.03; 1.94 0.00 40.79; 0.00 1.95 39.45; 1.94 0.00 37.25; 0.00 1.95 35.93; 0.00 0.00 34.68; 1.94 1.95 34.68; 1.94 0.00 33.43; 0.00 1.95 32.08; 1.94 0.00 29.89; 0.00 1.95 28.58; 0.00 0.00 27.32; 1.94 1.95 27.32; 1.94 0.00 26.08; 0.00 1.95 24.71; 1.94 0.00 22.51; 3.89 1.95 21.23; 3.89 0.00 19.95; 1.94 1.95 19.95; 1.94 0.00 18.75; 3.89 1.95 17.27; 0.97 2.92 6.00; 0.97 0.98 7.48; 0.97 2.92 8.97; 0.97 0.98 10.46; 0.97 2.92 11.96; 0.97 0.97 13.46; 0.97 2.92 14.93; 2.92 0.98 6.00; 2.92 2.92 7.48; 2.92 0.98 8.97; 2.92 2.92 10.46; 2.92 0.98 11.96; 2.91 2.92 13.46; 2.92 0.98 14.93"}, "run_times": ["structure search with the learned potential PET-MAD and D3 (44 atoms): 100 s on 16 vCPUs (AMD EPYC).", "r²SCAN+rVV10 relaxation of the stack in our DFT code (44 atoms): 475 s on 16 vCPUs (AMD EPYC).", "r²SCAN+rVV10 gating of the stack with frozen ions in our DFT code, 2 runs (44 atoms): 328 to 334 s each on 16 vCPUs (AMD EPYC).", "r²SCAN+rVV10 dielectric response of the bulk crystal in our DFT code (6 atoms): 39 s on 16 vCPUs (AMD EPYC)."]}